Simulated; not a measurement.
{"formula": "CsRbSiSeS2", "space_group": "C2/m", "property": "Bader charges", "method": {"name": "r²SCAN+rVV10, with Bader's analysis of the density", "program": "our DFT code", "known_error": "In our tests on over 100 crystals, our DFT code's and VASP's mean charges of an element differed by 0.01 e in the median, and by about 0.3 e at most, in perchlorates, where our DFT code's match a calculation with all the electrons."}, "notes": ["A Bader charge is not an oxidation state: in a salt it's usually smaller, and in an alloy it also counts how the atoms share the space.", "Our own script averages the atoms' charges, and gives any maximum of the density on a bond between two like atoms of a non-metal or metalloid to those atoms.", "The remaining notes are on the crystal's structure and ground state.", "The gap in r²SCAN+rVV10 is typically 20 to 30% too narrow, by our tests."], "structure": {"cell": {"a": 13.778, "b": 7.08, "c": 9.968, "beta": 127.37}, "sites": [["Cs", "4i", 0.1979, 0, 0.8083], ["Rb", "4i", 0.4163, 0, 0.6492], ["Si", "4i", 0.1143, 0, 0.1795], ["Se", "4i", 0.2981, 0, 0.2388], ["S", "4g", 0, 0.2285, 0], ["S", "4i", 0.1133, 0, 0.3859]], "relaxed_in": "r²SCAN+rVV10", "starting_structure": "a calculated one from the Open Quantum Materials Database"}, "values": {"mean_charges_e": {"Cs": 0.81, "Rb": 0.83, "Si": 2.56, "Se": -1.33, "S": -1.44}, "mean_basin_volumes_Å3": {"Cs": 39.5, "Rb": 28.8, "Si": 6.7, "Se": 43.4, "S": 37.0}}, "ground_state": {"method": "r²SCAN+rVV10", "program": "our DFT code", "energy_above_hull_meV_per_atom": 5, "magnetic_order": "none"}, "run_times": {"this_property": ["Our DFT code, r²SCAN+rVV10 single point with Bader charges (12 atoms, 108 k-points): 12 s on 16 vCPUs (Intel Xeon)."]}}